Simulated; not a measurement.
{"formula": "NbCoSn", "space_group": "F-43m", "property": "Seebeck coefficient against doping and temperature", "of": {"carriers": "holes"}, "method": {"name": "Boltzmann equation at a constant relaxation time, on r²SCAN's bands with spin–orbit coupling", "program": "The DFT code and BoltzTraP2 26.3.1", "known_error": "In our only tests with gaps over 1 eV in r²SCAN, on three oxides and TiCoSb, whose gaps reach 2.2 eV, it fell short of all 14 measured coefficients, typically by a third."}, "notes": ["BoltzTraP2 interpolated the bands from 217 k-points that symmetry leaves distinct, and misses further points near the edges by about 1 meV.", "In an intermetallic compound of a transition metal, HSE06 can make the gap far too wide.", "Each mass is that of one parabolic band with as many holes and the same conductivity or Seebeck coefficient. Those are of the holes alone, and count the undoped crystal's own among them.", "While one sign of carrier conducts, the coefficient depends on how the relaxation time changes with energy, and not on its length. The second set of values has scattering in proportion to the density of states, which in doped crystals missed measurements by more, nearly always falling short, and sometimes had the wrong sign.", "Doping only moves the Fermi level in the static crystal's bands, which is crude at 10²¹ per cm³. Phonon drag and polarons are left out, and whether the crystal can be so doped or so heated isn't calculated.", "The remaining notes are on the crystal's structure and ground state.", "In an intermetallic compound, boride, carbide or silicide of a transition metal, the gap in r²SCAN can be too wide as well as too narrow."], "caution": "Some of these results are doubtful; see the notes after them.", "structure": {"cell": {"a": 5.93}, "sites": [["Nb", "4a", 0, 0, 0], ["Co", "4c", 0.25, 0.25, 0.25], ["Sn", "4b", 0.5, 0.5, 0.5]], "relaxed_in": "r²SCAN", "starting_structure": "a calculated one from the Materials Project"}, "values": {"net_doping_per_cm3": [1e+18, 1e+19, 1e+20, 1e+21], "seebeck_coefficient_microvolt_per_K": {"300 K": [726, 528, 333, 157], "600 K": [825, 627, 429, 238], "900 K": [442, 665, 478, 282]}, "seebeck_coefficient_with_scattering_by_density_of_states_microvolt_per_K": {"300 K": [622, 425, 241, 104], "600 K": [750, 552, 356, 174], "900 K": [45, 584, 414, 222]}, "conductivity_over_relaxation_time_1e18_per_ohm_m_s": {"300 K": [0.025, 0.25, 2.5, 24], "600 K": [0.023, 0.23, 2.3, 22], "900 K": [0.038, 0.2, 2.0, 20]}, "undoped_seebeck_coefficient_microvolt_per_K": {"600 K": 111, "900 K": 39}, "undoped_seebeck_coefficient_with_scattering_by_density_of_states_microvolt_per_K": {"600 K": -433, "900 K": -339}, "undoped_conductivity_over_relaxation_time_1e18_per_ohm_m_s": {"600 K": 0.00041, "900 K": 0.032}, "undoped_carriers_of_each_sign_per_cm3": {"600 K": 9600000000000000.0, "900 K": 8e+17}, "fermi_level_below_the_valence_band_top_eV": {"300 K": [-0.14, -0.08, -0.02, 0.06], "600 K": [-0.35, -0.23, -0.11, 0.02], "900 K": [-0.56, -0.41, -0.23, -0.05]}, "conductivity_mass_in_electron_masses": {"300 K": [1.1, 1.1, 1.1, 1.2], "600 K": [1.2, 1.2, 1.2, 1.3], "900 K": [1.4, 1.4, 1.4, 1.4]}, "seebeck_mass_in_electron_masses": {"300 K": [6.1, 6.1, 6.2, 6.5], "600 K": [6.5, 6.5, 6.5, 6.6], "900 K": [6.4, 6.4, 6.4, 6.4]}, "highest_power_factor_over_relaxation_time_1e10_W_per_m_K2_s": {"300 K": 59, "600 K": 120, "900 K": 160}, "doping_at_that_power_factor_per_cm3": {"300 K": 1e+21, "600 K": 1e+21, "900 K": 1e+21}, "seebeck_coefficient_at_that_power_factor_microvolt_per_K": {"300 K": 157, "600 K": 238, "900 K": 282}, "gap_of_these_bands_eV": 1.14}, "ground_state": {"method": "r²SCAN", "program": "dft", "energy_above_hull_meV_per_atom": 0, "magnetic_order": "none"}, "notes_on_the_results": {"notes": ["The undoped crystal's own electrons and holes change the coefficient by 10 μV/K or more up to 10¹⁹ per cm³ at 900 K, and the second set's often at heavier doping and lower temperature too. Those values hang on the gap, and on giving electrons and holes the same relaxation time. HSE06 gives these bands a gap of 1.41 eV.", "The bands have a gap of 1.14 eV, against a gap of 1.17 eV without spin–orbit coupling.", "Within 0.3 eV of their top, the valence bands have maxima at W (6 valleys, in one spin–orbit branch), at L (4 valleys, shared by 2 bands, 0.01 eV lower), at W (6 valleys, in one spin–orbit branch, 0.06 eV lower) and at X (3 valleys, 0.29 eV lower). Valleys with a barrier of under 15 meV between them count as one. Where the coupling parts the spins, a valley that is named for a point may lie beside it.", "The undoped values hang on the gap, and the coefficient above all on the assumption that electrons and holes have the same relaxation time. At 600 and 900 K the two sets disagree even in its sign, so the bands alone don't settle it. At 600 K they hold only for a perfect crystal, since a real one's defects can outnumber so few carriers. At 600 K the coefficient can be tens of μV/K off, since the sums count no state over 18 kT from the Fermi level. At 300 K the gap is too wide for the sums to give them.", "The highest power factor is sought among the dopings of 10¹⁷ to 10²¹ per cm³ that give the coefficient the carriers' own sign, and leave the Fermi level within 0.5 eV of the gap. At 300, 600 and 900 K it is still rising at one of those limits.", "The remaining notes are on the crystal's structure and ground state.", "Learned potentials relaxed some other structures of this formula and put them higher, and DFT didn't calculate them, so one may still be lower."]}, "run_times": {"this_property": ["r²SCAN+SOC single point with band energies, 3 runs (3 atoms, 6×6×6 k-mesh): from 9 s (bands at 35 k-points) to 17 s (bands at 148 k-points) on 4 vCPUs (AMD EPYC), summing to 36 s.", "BoltzTraP2, band interpolation and Boltzmann transport (3 atoms, 14 bands, 217 irreducible k-points): 17 s on 4 vCPUs (Intel Xeon).", "BoltzTraP2, band interpolation and search for valleys (3 atoms, 14 bands, 217 irreducible k-points): 7 s on 4 vCPUs (Intel Xeon).", "Together these used 4.0 vCPU-minutes."]}}